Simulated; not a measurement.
{"formula": "Sr", "space_group": "Fm-3m", "property": "surface energy and work function", "of": {"face": "(1 1 0)", "termination": "Sr, with Sr at 2.16 Å beneath it as cut"}, "method": {"name": "r²SCAN on a slab", "program": "dft", "known_error": "In our r²SCAN tests on four faces of Fe and Ni, work functions were 0.25 to 1.0 eV too low, and Fe's mean surface energy matched measurement; other magnets' are untested."}, "notes": ["The slab was started in the crystal's magnetic order, and no other was tried at the face.", "The surface stress is rough: in our test on one face of a metal, it went from 0.8 to 1.9 N/m with the mesh and the thickness.", "The cut breaks 22.7 Sr–Sr (4.32 Å) bonds per nm², for the two new faces together.", "The slab is bare and stoichiometric. A learned potential (PET-OMat) chose its cut and starting positions, from which r²SCAN relaxed it. A reconstruction may have been missed, and no other thickness was tried."], "caution": "The crystal's structure or ground state is in some doubt; see the notes after the results.", "values": {"surface_energy_J_per_m2": 0.42, "work_function_eV": 2.61, "tensile_surface_stress_averaged_over_directions_N_per_m": 0.2, "outer_atoms_move_out_from_slab_middle_A": {"Sr": -0.08}}, "measured": ["The measured work function is 2.59 eV, on a polycrystal (quoted by Tran et al., arXiv:1902.07811, 2019).", "A measured value depends on the face, and on how clean and flat the surface was.", "Measured on Sr (Fm-3m): work function 2.7 eV (photoelectric).", "Measured on Sr (fcc, Fm-3m): work function 2.6 eV."], "structure": {"cell": {"a": 6.116}, "sites": [["Sr", "4a", 0, 0, 0]], "relaxed_in": "r²SCAN", "starting_structure": "a measured one from the Crystallography Open Database", "slab": {"atoms": 7, "thickness_A": 15.1, "surface_cell": {"a": 4.32, "b": 6.12, "gamma": 90.0}}}, "ground_state": {"method": "r²SCAN", "program": "dft", "energy_above_hull_meV_per_atom": 0, "magnetic_order": "ferromagnetic", "kind_of_order_is_decided_in_this_method": false}, "notes_on_the_results": {"notes": ["Another cut of this face gives 0.39 J/m².", "The remaining notes are on the crystal's structure and ground state.", "The magnetic order is undecided, since no order with opposed spins was tried. DFT often gives a metal weak moments that the real one lacks, so this one's may not be real."]}, "run_times": {"this_property": ["The learned potential PET-OMat, first guess at the structure, which DFT may not use (1 atom): 6 s on 4 vCPUs (AMD EPYC).", "The learned potential PET-OMat, screening and relaxations of candidate slabs, 3 runs (at most 96 atoms): from 13 s (1 face) to 25 s (7 faces) on 16 vCPUs, summing to 56 s.", "r²SCAN relaxation in a fixed cell, 2 runs (4 atoms, 81 k-points, spin-polarised, cell with vacuum, 3 steps): 20 to 23 s each on 4 vCPUs (AMD EPYC).", "r²SCAN relaxation in a fixed cell, 3 runs (spin-polarised, cell with vacuum, 4 steps): from 23 s (5 atoms, 81 k-points) to 76 s (14 atoms, 27 k-points) on 16 vCPUs, summing to 2.8 min.", "r²SCAN single point, 6 runs (spin-polarised): from 29 s (4 atoms, 169 k-points, cell with vacuum) to 88 s (1 atom, 3,510 k-points) on 4 vCPUs (AMD EPYC), summing to 5.9 min.", "r²SCAN single point, 2 runs (spin-polarised, cell with vacuum): 44 s (7 atoms, 117 k-points) and 2.8 min (14 atoms, 65 k-points) on 16 vCPUs (AMD EPYC).", "Together these used 2.4 vCPU-hours.", "These runs were for 4 cuts of its faces together."]}}